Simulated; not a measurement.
{"material": "amorphous Zn₅₅Sn₃₀In₁₅ oxide", "family": "amorphous oxide semiconductors", "design": {"base": "Zn", "second": "Sn", "second_percent": 30, "third": "In", "third_percent": 15, "fourth": null, "fourth_percent": 0}, "nominal_atomic_percent": {"In": 6.32, "O": 57.89, "Sn": 12.63, "Zn": 23.16}, "method": "One cell of this glass, which learned potentials quenched from the melt and DFT then relaxed. One cell's values scatter about the glass's. Springs kept the hot anions from pairing. So fast a quench leaves more disorder than a real glass has, and the composition may really crystallise or unmix. VASP then calculated the cells in r²SCAN+rVV10 at one k-point, without spin. A cell counts as relaxed if no force is over 0.15 eV/Å. A learned potential proposes how the ions follow a strain or a field, and directions in which it slides are pinned. That can leave one cell's modulus a fifth too high. The moduli are Voigt's averages, an upper bound. Neighbours are counted within 1.32 times the cation's usual distance to its three nearest anions, and their means are over the cations. The mean bond length averages each kind of bond's median. The formation energy is from the elements' crystals and molecules, whose runs had their own cutoff and k-meshes, with no correction. The electrons' responses are plain r²SCAN's. The spectrum is of independent electrons on a finer mesh, with the empty bands raised by HSE06's shift. Tauc's line is fitted where α is 30,000 to 200,000 per cm, and no gap is given where it ends well below the cells' lowest transitions. The index is at 633 nm, from ε∞ in a finite field, with that spectrum's dispersion.", "check_against_measurements": {"summary": "Against measurements on dense films and bulk glasses of oxides and oxynitrides, this method's mean error, and its root-mean-square error in a change, were: density 1% low and 5% (45 cases); Young's modulus 18% low and 21% (29 cases); index 1% high and 3% (34 cases); dielectric constant κ 3% low and 37% (76 cases); Tauc gap 13% low and 23% (31 cases, and 1 with no value). Over amorphous materials of all sorts, they were 1% high and 2% for 50 bond lengths, and 1% high and 13% for 53 coordination numbers. No formation energy or thermal conductivity was compared.", "properties": {"density": {"bar": "met", "least_change_taken_as_resolved": "12%"}, "Young's modulus": {"bar": "missed, with an error in a change of 21% (23% among films), against a bar of 11% and 64% for predicting no change", "least_change_taken_as_resolved": "26%"}, "refractive index": {"bar": "missed, with an error in a change of 4.1% among films, against a bar of 3.5% and 19% for predicting no change", "least_change_taken_as_resolved": "7%"}, "dielectric constant κ": {"bar": "missed, with an error in a change of 37% (45% among films), against a bar of 15% and 90% for predicting no change", "least_change_taken_as_resolved": "57%"}, "mean bond length": {"bar": "missed, with an error in a change of 2.7% among films, against a bar of 2% and 22% for predicting no change", "least_change_taken_as_resolved": "4%"}, "mean coordination number": {"bar": "missed, with an error in a change of 13% (15% among films), against a bar of 10% and 69% for predicting no change", "least_change_taken_as_resolved": "17%"}}}, "atoms_in_the_cell": {"In": 6, "O": 55, "Sn": 12, "Zn": 22}, "density_g_per_cm3": 6.34, "youngs_modulus_gpa": 101.736, "mean_coordination": 4.975, "mean_bond_length_angstrom": 2.051, "formation_energy_ev_per_atom": -1.671, "bulk_modulus_gpa": 109.918, "shear_modulus_gpa": 37.799, "failures": [], "structure_from_the_learned_potential": {"cubic_cell_side_angstrom": 10.534, "positions_angstrom": {"In": [[2.964, 7.682, 5.174], [8.342, 8.062, 8.553], [3.259, 1.857, 7.263], [1.993, 5.068, 3.421], [3.311, 10.47, 2.403], [0.607, 2.948, 9.238]], "O": [[6.638, 0.469, 10.333], [4.863, 5.676, 8.527], [0.848, 9.266, 6.381], [10.035, 4.726, 9.25], [4.124, 0.007, 6.462], [1.633, 1.322, 5.92], [5.45, 8.549, 4.79], [6.156, 8.451, 8.002], [9.067, 2.244, 9.336], [8.47, 4.931, 0.855], [6.966, 7.8, 10.409], [2.02, 6.272, 9.831], [3.68, 6.682, 3.51], [9.615, 0.171, 1.363], [0.152, 3.998, 6.696], [9.068, 9.948, 8.905], [6.772, 0.668, 6.656], [1.146, 6.646, 4.732], [4.746, 3.278, 6.398], [2.763, 6.672, 6.961], [3.659, 1.15, 0.766], [4.804, 1.426, 3.79], [1.036, 9.24, 9.226], [2.387, 3.65, 8.177], [1.195, 6.21, 1.835], [6.137, 5.885, 5.715], [9.662, 7.57, 0.385], [2.248, 3.791, 5.103], [7.275, 0.367, 3.941], [6.323, 2.902, 1.375], [4.122, 3.741, 0.123], [8.379, 8.733, 6.295], [6.47, 3.189, 8.943], [9.007, 6.174, 3.071], [6.412, 5.905, 2.702], [0.24, 3.623, 3.386], [8.97, 6.112, 5.648], [9.955, 1.094, 4.246], [0.921, 2.94, 0.771], [4.923, 9.292, 1.962], [4.581, 6.733, 0.84], [1.551, 1.13, 8.712], [2.102, 9.182, 1.111], [10.358, 7.073, 7.786], [10.238, 8.986, 3.801], [7.652, 6.032, 8.308], [2.779, 9.437, 4.195], [3.576, 8.547, 9.123], [4.377, 1.041, 8.872], [7.856, 3.523, 3.725], [3.637, 3.897, 2.767], [9.603, 1.288, 6.779], [7.85, 3.835, 6.721], [7.386, 8.451, 2.402], [1.749, 1.095, 3.065]], "Sn": [[1.774, 7.628, 8.389], [1.064, 10.374, 4.569], [5.539, 0.087, 5.08], [0.162, 10.511, 7.842], [9.292, 5.24, 7.424], [5.317, 7.61, 2.9], [6.045, 4.534, 7.353], [8.055, 6.821, 1.379], [7.613, 5.324, 4.445], [0.332, 2.697, 5.202], [5.185, 7.388, 9.479], [5.317, 2.073, 10.349]], "Zn": [[2.683, 7.31, 1.03], [6.665, 2.088, 3.079], [2.841, 10.358, 9.9], [3.297, 4.842, 9.378], [0.196, 5.871, 0.125], [0.213, 9.22, 0.593], [8.072, 3.825, 9.938], [10.074, 7.768, 5.743], [6.673, 7.763, 6.171], [6.526, 9.554, 0.954], [8.569, 0.689, 10.324], [8.71, 9.922, 2.979], [5.504, 10.292, 7.965], [4.012, 3.078, 4.539], [7.922, 2.05, 7.618], [0.156, 7.244, 3.127], [0.195, 1.688, 2.098], [8.456, 0.098, 5.651], [5.14, 4.59, 1.657], [2.754, 2.846, 1.327], [2.009, 4.875, 6.672], [9.25, 4.167, 2.424]]}}, "structure_relaxed_by_dft": {"cubic_cell_side_angstrom": 10.509, "positions_angstrom": {"In": [[2.977, 7.657, 5.188], [8.324, 8.057, 8.525], [3.248, 1.864, 7.226], [2.006, 5.047, 3.44], [3.319, 10.454, 2.416], [0.566, 2.935, 9.219]], "O": [[6.597, 0.469, 10.321], [4.843, 5.65, 8.498], [0.861, 9.237, 6.378], [10.159, 4.766, 9.168], [4.115, 0.035, 6.389], [1.616, 1.3, 5.928], [5.459, 8.55, 4.775], [6.143, 8.426, 7.968], [8.991, 2.296, 9.403], [8.563, 4.952, 0.794], [6.958, 7.778, 10.384], [2.03, 6.272, 9.834], [3.695, 6.643, 3.53], [9.587, 0.176, 1.377], [0.136, 4.027, 6.637], [9.023, 9.946, 8.875], [6.761, 0.684, 6.628], [1.158, 6.62, 4.737], [4.75, 3.266, 6.354], [2.751, 6.653, 6.966], [3.645, 1.158, 0.776], [4.795, 1.426, 3.71], [1.02, 9.218, 9.226], [2.37, 3.617, 8.138], [1.221, 6.172, 1.847], [6.113, 5.87, 5.669], [9.663, 7.566, 0.414], [2.258, 3.755, 5.1], [7.26, 0.396, 3.884], [6.404, 2.947, 1.238], [4.099, 3.723, 0.101], [8.375, 8.752, 6.266], [6.397, 3.136, 8.882], [9.002, 6.156, 3.073], [6.421, 5.882, 2.684], [0.26, 3.576, 3.381], [8.93, 6.111, 5.658], [9.907, 1.049, 4.298], [0.9, 2.963, 0.773], [4.894, 9.233, 1.939], [4.594, 6.674, 0.834], [1.528, 1.131, 8.729], [2.111, 9.164, 1.129], [10.3, 7.094, 7.771], [10.235, 8.952, 3.791], [7.6, 6.034, 8.279], [2.773, 9.387, 4.175], [3.568, 8.518, 9.105], [4.326, 0.992, 8.827], [7.858, 3.502, 3.673], [3.653, 3.899, 2.743], [9.588, 1.35, 6.832], [7.83, 3.832, 6.688], [7.373, 8.434, 2.409], [1.729, 1.081, 3.07]], "Sn": [[1.739, 7.6, 8.385], [1.071, 10.333, 4.571], [5.556, 0.118, 5.036], [0.163, 10.488, 7.832], [9.254, 5.226, 7.445], [5.327, 7.584, 2.92], [6.03, 4.533, 7.322], [8.05, 6.81, 1.377], [7.617, 5.288, 4.436], [0.318, 2.675, 5.208], [5.179, 7.358, 9.445], [5.248, 2.042, 10.289]], "Zn": [[2.693, 7.295, 1.026], [6.66, 2.101, 2.986], [2.819, 10.318, 9.885], [3.258, 4.827, 9.33], [0.193, 5.825, 0.159], [0.226, 9.203, 0.632], [7.807, 3.642, 10.201], [10.048, 7.746, 5.718], [6.686, 7.743, 6.14], [6.509, 9.526, 0.958], [8.538, 0.674, 10.312], [8.697, 9.887, 2.995], [5.472, 10.247, 7.907], [4.024, 3.074, 4.506], [7.879, 2.067, 7.655], [0.179, 7.224, 3.112], [0.191, 1.69, 2.082], [8.458, 0.15, 5.651], [5.085, 4.665, 1.591], [2.728, 2.859, 1.325], [1.984, 4.87, 6.652], [9.293, 4.178, 2.395]]}}, "run_times": ["melt and quench on the learned potential PET-MAD-S 1.6 (with VASP's single points, to correct its pressure), 6 runs (95 to 100 atoms): 2,384 to 5,312 s each on 16 vCPUs (AMD EPYC, Intel Xeon).", "r²SCAN+rVV10 relaxation in VASP, 6 runs (95 to 100 atoms): 669 to 1,540 s each on 16 vCPUs (AMD EPYC, Intel Xeon).", "r²SCAN response to a field in VASP, 4 runs (95 to 100 atoms): 1,641 to 4,362 s each on 16 vCPUs (AMD EPYC, Intel Xeon).", "r²SCAN+rVV10 force constants in VASP, 4 runs (95 to 100 atoms): 1,481 to 1,790 s each on 16 vCPUs (AMD EPYC, Intel Xeon).", "r²SCAN+rVV10 elastic constants in VASP, 6 runs (95 to 100 atoms): 1,948 to 3,144 s each on 16 vCPUs (AMD EPYC, Intel Xeon).", "HSE06 levels in VASP, 4 runs (95 to 100 atoms): 228 to 471 s each on 16 vCPUs (AMD EPYC).", "r²SCAN optical spectrum in VASP, 4 runs (95 to 100 atoms): 1,376 to 1,976 s each on 16 vCPUs (AMD EPYC, Intel Xeon)."]}